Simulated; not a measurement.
{"formula": "Sr2BiInSe5", "space_group": "Cmc2_1", "property": "surface energy and band edges", "of": {"face": "(0 2 1)", "terminations": ["half a plane of Se, with Se at 0.68 Å beneath it as cut", "half a plane of Se, with Se at 0.34 Å beneath it as cut"]}, "method": {"name": "r²SCAN+rVV10 on a slab", "program": "dft"}, "notes": ["The cut leaves half of one plane on each side, and a face that ends in a whole plane can have very different values.", "The cut breaks 10.4 Sr–Se (3.23 to 3.63 Å), 3.0 Bi–Se (3.21 Å) and 3.0 In–Se (2.66 Å) bonds per nm², for the two new faces together.", "The slab's two sides differ, so its energy and stress are their means, and any pair of numbers is in the order of the terminations.", "The slab is bare and stoichiometric. A learned potential (PET-OMat) chose its cut and starting positions, from which r²SCAN+rVV10 relaxed it, with its middle held.", "The values leave out spin–orbit coupling.", "The remaining notes are on the crystal's structure and ground state.", "With spin–orbit coupling a gap in r²SCAN+rVV10 is usually too narrow, so it needn't be nearer the real one than the gap without."], "caution": "Some of these results are doubtful; see the notes after them.", "structure": {"cell": {"a": 4.209, "b": 18.587, "c": 12.927}, "sites": [["Sr", "4a", 0, 0.1114, 0], ["Sr", "4a", 0, 0.1281, 0.3684], ["Bi", "4a", 0, 0.216, 0.6588], ["In", "4a", 0, 0.4441, 0.2399], ["Se", "4a", 0, 0.045, 0.6226], ["Se", "4a", 0, 0.282, 0.0065], ["Se", "4a", 0, 0.3128, 0.3222], ["Se", "4a", 0, 0.3627, 0.6812], ["Se", "4a", 0, 0.494, 0.9143]], "relaxed_in": "r²SCAN+rVV10", "starting_structure": "a calculated one from the Alexandria database", "slab": {"atoms": 36, "thickness_A": 15.1, "surface_cell": {"a": 4.21, "b": 16.06, "gamma": 82.5}}}, "values": {"mean_surface_energy_J_per_m2": null, "ionisation_energy_eV": null, "electron_affinity_eV": null}, "ground_state": {"method": "r²SCAN+rVV10", "program": "dft", "energy_above_hull_meV_per_atom": 0, "magnetic_order": "none"}, "notes_on_the_results": {"notes": ["More than 3.5 Å below the face, neighbouring atoms move 0.5 Å against each other as the slab relaxes, so it may no longer be a piece of this crystal. So its figures are unreliable, and none is given as a value.", "The remaining notes are on the crystal's structure and ground state.", "Spin–orbit coupling narrows the gap in r²SCAN+rVV10 little, if at all. In our tests on such compounds of Pb, Bi or Po, that gap was typically 20 to 30% narrower than HSE06's, which may itself be too wide."], "on_the_method": {"known_error": "None applies, since it gives no value."}}, "run_times": {"this_property": ["The learned potential PET-OMat, first guess at the structure, which DFT may not use (18 atoms): 10 s on 4 vCPUs (Intel Xeon).", "The learned potential PET-OMat, screening and relaxations of candidate slabs, 4 runs (at most 128 atoms): from 38 s (1 face) to 5.7 min (15 faces) on 16 vCPUs, summing to 9.5 min.", "r²SCAN+rVV10 relaxation in a fixed cell, 7 runs (cell with vacuum): from 20 s (36 atoms, 4 k-points, 6 steps) to 5.0 min (144 atoms, 2 k-points, 9 steps) on 16 vCPUs, summing to 16 min.", "r²SCAN+rVV10 single point, 21 runs: from 15 s (18 atoms, 70 k-points) to 9.1 min (144 atoms, 4 k-points, cell with vacuum) on 16 vCPUs, summing to 49 min.", "r²SCAN+rVV10 single point, 5 runs: from 16 s (36 atoms, 3 k-points, cell with vacuum) to 21 s (18 atoms, 48 k-points) on 4 vCPUs (AMD EPYC), summing to 87 s.", "r²SCAN+rVV10 single point with band energies, 3 runs (cell with vacuum): from 3.0 min (54 atoms, 10 k-points, bands at 21 k-points) to 13 min (144 atoms, 4 k-points, bands at 9 k-points) on 16 vCPUs (Intel Xeon), summing to 26 min.", "r²SCAN+rVV10 single point with band energies, 2 runs (18 atoms, bands at 1 k-point): 11 s (20 k-points) and 19 s (60 k-points) on 4 vCPUs (AMD EPYC).", "HSE06 single point with band energies (18 atoms, 60 k-points, bands at 1 k-point): 33 s on 32 vCPUs (AMD EPYC).", "HSE06 single point, 2 runs (cell with vacuum): 2.0 min (36 atoms, 3 k-points) and 3.8 min (90 atoms, 1 k-point) on 16 vCPUs (Intel Xeon).", "Together these used 29 vCPU-hours.", "These runs were for 7 cuts of its faces together."]}}